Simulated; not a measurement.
{"formula": "SrNi4Sn2", "space_group": "I4/mcm", "property": "phonon-limited electrical resistivity", "method": {"name": "An attempt at harmonic phonons and their coupling to the electrons by linear response in PBEsol, with spin–orbit coupling", "program": "dft", "known_error": "In our tests on 16 heavy metals it gave 0.6 to 1.3 times the measured resistivities, and typically 0.85 times."}, "notes": ["The second relaxation has no spin–orbit coupling.", "It's in PBEsol since we don't run r²SCAN's linear response with spin–orbit coupling."], "structure": {"cell": {"a": 7.839, "c": 7.718}, "sites": [["Sr", "4a", 0, 0, 0.25], ["Ni", "16l", 0.1345, 0.6345, 0.1615], ["Sn", "8h", 0.3392, 0.8392, 0]], "relaxed_in": "r²SCAN", "starting_structure": "a calculated one from the Materials Project"}, "values": {"resistivity_300K_microohm_cm": null}, "ground_state": {"method": "r²SCAN", "program": "dft", "energy_above_hull_meV_per_atom": 17, "magnetic_order": "none"}, "notes_on_the_results": {"notes": ["No value is given. In PBEsol it has an imaginary harmonic phonon, of 4.5i meV at q = (1, 0, 0) in the reciprocal axes of the cell that is given. The crystal may distort, or be held by its atoms' own motion, or the functional may be wrong. A mode this small can also come from too few k-points. In that phonon, Ni has 74% of the atoms' mean square displacement and Sn 26%. That displacement is 99% in the plane of a and b. Of the mean square motion between Ni and its nearest neighbours (Ni and Sn), nearly all is across the bonds. For the linear response, the crystal was first relaxed again in PBEsol, where its volume is 1.9% smaller."]}, "run_times": {"this_property": ["PBEsol single point, 2 runs (14 atoms): 10 s (32 k-points) and 32 s (8×8×8 k-mesh) on 4 vCPUs (Intel Xeon).", "PBEsol relaxation (14 atoms, 192 k-points, 5 steps): 32 s on 4 vCPUs (Intel Xeon).", "PBEsol+SOC DFPT electron–phonon coupling with its ground state, Boltzmann resistivity and Eliashberg equations, stopped early after an imaginary phonon (14 atoms, 4×4×4 k-mesh, 2×2×2 q-mesh): 9.4 min on 60 vCPUs (Intel Xeon).", "Together these used 9.5 vCPU-hours."]}}